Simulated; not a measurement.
{"material": "GaN with Gd on 33.3% of the cation sites, stress-free", "series": ["GaN with 16 X on cation sites, in a cell of 48 formula units, stress-free: the element X changes", "GaN with n Gd on cation sites, in a cell of 48 formula units, stress-free: the number n changes"], "method": "Plane-wave PAW DFT in our DFT code, with static nuclei, in a neutral periodic cell of 48 formula units, Ga32Gd16N48. Structures were searched with the learned potential PET-MAD, which also proposed the steps, and relaxed on r²SCAN+rVV10's forces at the k-point (¼, ¼, ¼). Values in r²SCAN, PBEsol and LDA are each relaxed again in that functional, on its own lattice, and HSE06's are single points on the r²SCAN+rVV10 structures. Energies, gaps and charges are taken on four k-points that include Γ, after a search for lower electronic states, which also tries spin in the main method, and in the others if the gap is narrow. A gap is between the last filled and the first empty level there, a defect's included. The smooth cutoff is centred at 570 eV, or 510 eV in HSE06. The cell's size and c/a are free, and it keeps its hexagonal shape. The cations are in one fixed quasi-random arrangement. The 4f shell of Gd is held in the core. Coordinations are Hoppe's effective ones, with their weighted bond lengths. The dopants' and vacancies' sites aren't searched again in the reversed state, so it can differ in energy. Uniform reversal is a climbing elastic band on which the columns of atoms along c are held in step. The atoms are otherwise free. A barrier is its top over the starting state. That top wasn't tested for a second unstable direction, so a lower way may lie beside it. The polarisation is half the charge that a reversal moves along c, by Berry phases. Those phases, and the images' and the reversed state's energies, are at (¼, ¼, ¼). The steepest slope is the field along c at which the band's own path would run downhill throughout. Nothing is relaxed in a field, so it only estimates the intrinsic coercive field. Real films switch by nuclei and moving walls, at lower fields. The free path holds no atoms, and its barrier depends on the cell's size. It was searched with PET-MAD, on which its way between the saddles rests. The other methods have only the saddle that is highest in the main one.", "known_errors": ["The checks against measurements give mean differences, for r²SCAN+rVV10 unless another method is named. Our marks were set beforehand. A value's is in brackets, and changes between compositions or stresses have to be within 50% of their size, with 80% going the right way.", "The polarisation, against the remanent one of AlScN, AlBN, AlYN, AlGdN, GaScN and ZnMgO films: 7% off on 15 values (mark 10%); the changes are 37% off; 6 of 6 go the right way. This met our marks.", "The steepest slope of a uniform reversal's energy against its polarisation, in stress-free cells, against alloy films' coercive fields: 4.0 times as large on 9 values (mark 50%). This missed our marks. In clamped AlScN it's 6 times. Films switch by nuclei and moving walls.", "That slope's relative changes, against those of coercive fields: the changes are 39% off; 12 of 14 go the right way. This met our marks.", "Barriers have no measured values. Other dopants weren't checked, nor the effects of vacancies.", "VASP's r²SCAN+rVV10 differs by 1% on 6 barriers (of 228 meV per formula unit on average).", "In undoped crystals, on 24 barriers (of 409 meV per formula unit on average), the differences from the RPA are 3% for r²SCAN+rVV10, 4% for r²SCAN, 8% for PBEsol, 4% for LDA and 2% for HSE06.", "The free path is searched twice, the second time harder, and the lower sound one is kept. ", "Our DFT code warns that the Berry phases' mesh is coarse, but 2×2×4 k-points changed 7 polarisations by 0.2% at most.", "Another quasi-random arrangement of the dopants changed 12 uniform barriers by 4% on average, and 19 meV per formula unit at most."], "starting_state": {"r²SCAN+rVV10": {"a_A": 3.404, "c_A": 5.354, "c_over_a": 1.573, "mean_u": 0.3872, "least_and_most_buckling_of_a_column_A": [0.32, 0.77], "volume_per_cation_site_A3": 26.87, "by_element": {"Ga": {"coordination": 3.9, "bond_A": 1.975, "bader_charge_e": 1.61}, "Gd": {"coordination": 4.0, "bond_A": 2.262, "bader_charge_e": 1.88}, "N": {"coordination": 3.5, "bond_A": 2.022, "bader_charge_e": -1.7}}}, "gap_eV": {"r²SCAN+rVV10": 2.09, "HSE06": 2.9}}, "uniform_reversal": {"by the layered hexagonal structure": {"motion": "Each buckled layer flattens, and buckles the other way.", "barrier_meV_per_formula_unit": {"r²SCAN+rVV10": 277.5, "r²SCAN": 280.2, "PBEsol": 252.3, "LDA": 262.7, "HSE06": 277.7}, "polarisation_uC_per_cm2": {"r²SCAN+rVV10": 107.5, "r²SCAN": 107.2, "PBEsol": 107.4, "LDA": 109.3}, "steepest_slope_as_a_field_there_and_back_MV_per_cm": {"r²SCAN+rVV10": [24.8, 26.4], "r²SCAN": [24.2, 25.9], "PBEsol": [22.9, 24.2], "LDA": [23.9, 25.2]}, "reversed_state's_energy_meV_per_formula_unit": {"r²SCAN+rVV10": 0.9, "r²SCAN": 1.2, "PBEsol": 0.8, "LDA": 0.8}, "r²SCAN+rVV10": {"anions'_mean_travel_against_the_cations_A": 1.202, "effective_charge_of_an_anion_over_that_travel_e": -3.0, "images": {"charge_switched_uC_per_cm2": [0.0, 4.7, 12.1, 26.3, 49.5, 78.1, 109.1, 139.1, 166.8, 189.2, 203.0, 210.3, 215.0], "energy_meV_per_formula_unit": [0.0, 8.6, 38.6, 96.1, 178.5, 250.1, 277.2, 251.4, 181.8, 100.3, 41.5, 10.1, 0.9], "largest_force_left_eV_per_A": 0.05}}, "top": {"r²SCAN+rVV10": {"a_A": 3.549, "c_A": 4.909, "c_over_a": 1.383, "mean_u": 0.5013, "least_and_most_buckling_of_a_column_A": [-0.03, 0.04], "volume_per_cation_site_A3": 26.77, "by_element": {"Ga": {"coordination": 3.6, "bond_A": 1.975, "bader_charge_e": 1.61}, "Gd": {"coordination": 4.5, "bond_A": 2.292, "bader_charge_e": 1.9}, "N": {"coordination": 3.3, "bond_A": 2.031, "bader_charge_e": -1.71}}}, "gap_eV": {"r²SCAN+rVV10": 1.49, "HSE06": 2.2}}}}, "lowest_free_path_found": {"search": "PET-MAD relaxed 10 paths, towards 1 reversed state. The one that was kept, by its r²SCAN+rVV10 top, began as the route by the layered hexagonal structure, taken by single columns. It has 17 high summits in PET-MAD, of which r²SCAN+rVV10 refined 2.", "barrier_meV_per_formula_unit": {"r²SCAN+rVV10": 49.4, "r²SCAN": 43.6, "PBEsol": 47.6, "LDA": 52.9, "HSE06": 39.2}, "PET-MAD": {"deepest_well_on_the_way_under_both_polar_states_meV_per_formula_unit": 2}, "r²SCAN+rVV10": {"barrier_eV_per_cell": 2.37, "barrier_over_the_lowest_uniform_one": 0.18, "columns_at_the_top": {"under a fifth of the way": 11, "on their way": 1, "over four fifths of the way": 12}}, "top": {"r²SCAN+rVV10": {"a_A": 3.394, "c_A": 5.497, "c_over_a": 1.619, "mean_u": 0.5036, "least_and_most_buckling_of_a_column_A": [-0.84, 0.79], "volume_per_cation_site_A3": 27.42, "by_element": {"Ga": {"coordination": 3.9, "bond_A": 1.964, "bader_charge_e": 1.61}, "Gd": {"coordination": 4.1, "bond_A": 2.28, "bader_charge_e": 1.91}, "N": {"coordination": 3.4, "bond_A": 2.014, "bader_charge_e": -1.71}}}, "gap_eV": {"r²SCAN+rVV10": 1.78, "HSE06": 2.55}}}, "changes": {"from": "GaN, stress-free", "the barrier to uniform reversal by the layered hexagonal structure, in meV per formula unit": {"r²SCAN+rVV10": -212.7, "r²SCAN": -215.2, "PBEsol": -215.8, "LDA": -224.3, "HSE06": -212.0, "methods_agree_on_the_sign": "yes"}, "the barrier on the lowest free path found, in meV per formula unit": {"r²SCAN+rVV10": -76.8, "r²SCAN": -76.4, "PBEsol": -70.9, "LDA": -73.7, "HSE06": -77.2, "methods_agree_on_the_sign": "yes"}, "the polarisation that reverses by the layered hexagonal structure, in μC/cm²": {"r²SCAN+rVV10": -26.7, "r²SCAN": -26.3, "PBEsol": -26.3, "LDA": -27.3, "methods_agree_on_the_sign": "yes"}}, "r²SCAN+rVV10_structure_at_the_top_by_the_layered_hexagonal_structure": {"cell_A": [[10.647, 0.0, 0.0], [0.0, 12.294, 0.0], [0.0, 0.0, 9.817]], "fractional_positions": {"Ga": "0.9992 0.0293 0.9770; 0.1618 0.2516 0.9663; 0.9979 0.1591 0.2481; 0.9907 0.0056 0.4649; 0.1564 0.2497 0.4748; 0.9915 0.1720 0.6949; 0.1517 0.4142 0.7069; 0.9917 0.6768 0.2194; 0.1311 0.9192 0.2247; 0.9854 0.4997 0.4721; 0.9887 0.6704 0.7122; 0.1549 0.9274 0.7190; 0.3353 0.1666 0.2278; 0.5008 0.4046 0.2394; 0.5104 0.2435 0.4740; 0.3372 0.4921 0.9703; 0.5062 0.7312 0.9462; 0.5182 0.9244 0.2224; 0.5129 0.7485 0.4940; 0.5106 0.9039 0.7222; 0.8383 0.2521 0.9727; 0.6757 0.1554 0.2437; 0.6752 0.9941 0.4908; 0.8306 0.2454 0.4711; 0.6805 0.1650 0.7110; 0.8369 0.4145 0.7053; 0.6606 0.4973 0.9734; 0.8339 0.9233 0.2305; 0.6734 0.4973 0.4736; 0.8285 0.7532 0.4820; 0.6831 0.6645 0.7115; 0.8461 0.9257 0.7104", "Gd": "0.1588 0.4054 0.2220; 0.9950 0.4946 0.9538; 0.1588 0.7642 0.9694; 0.1499 0.7562 0.4682; 0.3353 0.9956 0.9840; 0.5085 0.2517 0.9922; 0.3425 0.9987 0.4614; 0.3256 0.1702 0.7191; 0.5166 0.4143 0.7201; 0.3417 0.6690 0.2173; 0.3340 0.4871 0.4719; 0.3305 0.6663 0.7218; 0.6758 0.0016 0.9575; 0.8242 0.4092 0.2306; 0.8261 0.7617 0.9570; 0.6681 0.6712 0.2324", "N": "0.9809 0.0062 0.2361; 0.1644 0.2214 0.2430; 0.9943 0.1653 0.4764; 0.1373 0.4110 0.4640; 0.0043 0.0112 0.7080; 0.1393 0.2598 0.7013; 0.9997 0.1853 0.9691; 0.1827 0.4076 0.9699; 0.9903 0.5246 0.2181; 0.1482 0.7567 0.2198; 0.9731 0.6563 0.4912; 0.1470 0.9349 0.4327; 0.9961 0.4996 0.7130; 0.1447 0.7689 0.7171; 0.9945 0.6693 0.9441; 0.1419 0.9433 0.0129; 0.3690 0.0108 0.2237; 0.5037 0.2434 0.2348; 0.3359 0.1862 0.4777; 0.5234 0.4016 0.4802; 0.3241 0.9817 0.7213; 0.5246 0.2338 0.7278; 0.3149 0.1757 0.9705; 0.5008 0.4294 0.9716; 0.3463 0.4820 0.2307; 0.5033 0.7764 0.2253; 0.3479 0.6758 0.4728; 0.5267 0.9051 0.5104; 0.3138 0.4834 0.7126; 0.5243 0.7387 0.7168; 0.3418 0.6535 0.9684; 0.5063 0.8849 0.9365; 0.6747 0.9963 0.2344; 0.8367 0.2284 0.2505; 0.6665 0.1563 0.4639; 0.8318 0.4127 0.4733; 0.6823 0.0060 0.7153; 0.8319 0.2520 0.6950; 0.6937 0.1739 0.9918; 0.8091 0.4066 0.9648; 0.6442 0.4905 0.2415; 0.8481 0.7693 0.2282; 0.6715 0.6654 0.4743; 0.8374 0.9160 0.4897; 0.6953 0.5104 0.7058; 0.8320 0.7588 0.7134; 0.6569 0.6502 0.9694; 0.8629 0.9379 0.9535"}}, "run_times": ["one route's r²SCAN+rVV10 relaxations and elastic bands in our DFT code, with starts and steps from PET-MAD (96 atoms): 1,654 s on 4 vCPUs (AMD EPYC).", "a search for paths with PET-MAD, and its r²SCAN+rVV10 saddles in our DFT code, 2 runs (96 atoms): 1,537 to 3,365 s each on 16 vCPUs (AMD EPYC).", "r²SCAN+rVV10 single points in our DFT code, with a search for lower electronic states and Bader charges (96 atoms): 887 s on 16 vCPUs (Intel Xeon).", "the phases, bands and saddle relaxed again in r²SCAN, in our DFT code, with steps from PET-MAD (96 atoms): 963 s on 8 vCPUs (AMD EPYC).", "r²SCAN single points in our DFT code, with a search for lower electronic states (96 atoms): 133 s on 16 vCPUs (AMD EPYC).", "the phases, bands and saddle relaxed again in PBEsol, in our DFT code, with steps from PET-MAD (96 atoms): 653 s on 8 vCPUs (AMD EPYC).", "PBEsol single points in our DFT code, with a search for lower electronic states (96 atoms): 116 s on 16 vCPUs (AMD EPYC).", "the phases, bands and saddle relaxed again in LDA, in our DFT code, with steps from PET-MAD (96 atoms): 297 s on 8 vCPUs (AMD EPYC).", "LDA single points in our DFT code, with a search for lower electronic states (96 atoms): 96 s on 16 vCPUs (AMD EPYC).", "HSE06 single points in our DFT code, with a search for lower electronic states (96 atoms): 92 s on one H200.", "r²SCAN+rVV10 single points in our DFT code, with a search for lower electronic states and Berry phases (96 atoms): 253 s on 16 vCPUs (AMD EPYC).", "r²SCAN single points in our DFT code, with a search for lower electronic states and Berry phases (96 atoms): 431 s on 16 vCPUs (Intel Xeon).", "PBEsol single points in our DFT code, with a search for lower electronic states and Berry phases (96 atoms): 196 s on 16 vCPUs (AMD EPYC).", "LDA single points in our DFT code, with a search for lower electronic states and Berry phases (96 atoms): 182 s on 16 vCPUs (AMD EPYC)."]}